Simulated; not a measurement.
{"series": "recombinative desorption, as the reaction changes (crystal: Ge; face: (001)-2×1; cover of the other sites: H; site: neighbouring atoms of two dimers in one row; site's atoms: Ge and Sn)", "what_changes": "the reaction", "about": "These values are gathered from the members' own records, and the series may have further members that aren't given here. A pair of members is compared in the methods that have both. The methods disagree on it if two put it in opposite orders, each by more than any stated margin, and it's otherwise too close to tell if one is within that margin. Signs are counted likewise. A percentage is null where the mean size is within the margin. Agreement between methods doesn't show that they're right.", "quantities": [{"quantity": "the barrier from the lowest earlier minimum on the surface to the saddle, in eV", "methods_and_checks": [{"for": ["Br* + H* → HBr(g), at neighbouring atoms of two dimers in one row (Ge–Br and Sn–H)", "CH₃* + H* → CH₄(g), at neighbouring atoms of two dimers in one row (Ge–CH₃ and Sn–H)", "F* + H* → HF(g), at neighbouring atoms of two dimers in one row (Ge–F and Sn–H)", "H* + Br* → HBr(g), at neighbouring atoms of two dimers in one row (Ge–H and Sn–Br)", "H* + Cl* → HCl(g), at neighbouring atoms of two dimers in one row (Ge–H and Sn–Cl)", "H* + H* → H₂(g), at neighbouring atoms of two dimers in one row (Ge–H and Sn–H)", "I* + H* → HI(g), at neighbouring atoms of two dimers in one row (Ge–I and Sn–H)"], "about": "Plane-wave PAW DFT on slabs in the DFT code, with no zero-point terms. A learned potential proposed the structures, r²SCAN+rVV10 converged them, and any other method is a single point on those. This sort of step missed our check against measurements. Against 6 measured barriers to the desorption of H₂ from Si, Ge and diamond, and of HCl and HBr from Ge, with zero-point terms added and the lowest of our mechanisms for each, r²SCAN+rVV10 was off by 0.33 eV on average (15% of their mean size), and too high in 4. On the same structures the error was 0.34 eV (15%) in HSE06-D3(BJ), 0.43 eV (19%) in rev-vdW-DF2, 0.49 eV (21%) in RPBE. Of 8 differences over 0.3 eV between those cases, r²SCAN+rVV10 had the right sign in 8, and was off by 0.63 eV (39%) on average. Most of the references rest on desorption peaks with an assumed prefactor, and are uncertain by about 15%. The largest misses, on diamond, are each for one mechanism. RPBE has no dispersion term, so can put a state that dispersion binds, as it does a large adsorbed molecule, far too high. The methods' agreement is therefore also counted without it. A value “on a cluster” is a hybrid's on the slab, corrected to the named method on a cluster that is cut from it, and so isn't independent of that hybrid's."}, {"for": ["Cl* + H* → HCl(g), at neighbouring atoms of two dimers in one row (Ge–Cl and Sn–H)"], "about": "Plane-wave PAW DFT on slabs in the DFT code, with no zero-point terms. A learned potential proposed the structures, r²SCAN+rVV10 converged them, and any other method is a single point on those. This sort of step missed our check against measurements. Against 6 measured barriers to the desorption of H₂ from Si, Ge and diamond, and of HCl and HBr from Ge, with zero-point terms added and the lowest of our mechanisms for each, r²SCAN+rVV10 was off by 0.33 eV on average (15% of their mean size), and too high in 4. On the same structures the error was 0.34 eV (15%) in HSE06-D3(BJ), 0.43 eV (19%) in rev-vdW-DF2, 0.49 eV (21%) in RPBE. Of 8 differences over 0.3 eV between those cases, r²SCAN+rVV10 had the right sign in 8, and was off by 0.63 eV (39%) on average. Most of the references rest on desorption peaks with an assumed prefactor, and are uncertain by about 15%. The largest misses, on diamond, are each for one mechanism. RPBE has no dispersion term, so can put a state that dispersion binds, as it does a large adsorbed molecule, far too high. The methods' agreement is therefore also counted without it."}], "members": [{"member": "Br* + H* → HBr(g), at neighbouring atoms of two dimers in one row (Ge–Br and Sn–H)", "note": "Its own record lists a doubt. Its saddle is very loose, or another motion's.", "r²SCAN+rVV10": 1.76, "HSE06-D3(BJ)": 1.76, "rev-vdW-DF2": 1.38, "RPBE": 1.4, "ωB97M-V on a cluster": 1.84}, {"member": "CH₃* + H* → CH₄(g), at neighbouring atoms of two dimers in one row (Ge–CH₃ and Sn–H)", "r²SCAN+rVV10": 2.23, "HSE06-D3(BJ)": 2.36, "rev-vdW-DF2": 1.94, "RPBE": 2.01, "ωB97M-V on a cluster": 2.68}, {"member": "Cl* + H* → HCl(g), at neighbouring atoms of two dimers in one row (Ge–Cl and Sn–H)", "note": "No path was found."}, {"member": "F* + H* → HF(g), at neighbouring atoms of two dimers in one row (Ge–F and Sn–H)", "r²SCAN+rVV10": 1.58, "HSE06-D3(BJ)": 1.68, "rev-vdW-DF2": 1.3, "RPBE": 1.4, "ωB97M-V on a cluster": 1.84}, {"member": "H* + Br* → HBr(g), at neighbouring atoms of two dimers in one row (Ge–H and Sn–Br)", "note": "The path rises with no saddle."}, {"member": "H* + Cl* → HCl(g), at neighbouring atoms of two dimers in one row (Ge–H and Sn–Cl)", "note": "The path rises with no saddle."}, {"member": "H* + H* → H₂(g), at neighbouring atoms of two dimers in one row (Ge–H and Sn–H)", "r²SCAN+rVV10": 1.33, "HSE06-D3(BJ)": 1.47, "rev-vdW-DF2": 1.08, "RPBE": 1.15, "ωB97M-V on a cluster": 1.9}, {"member": "I* + H* → HI(g), at neighbouring atoms of two dimers in one row (Ge–I and Sn–H)", "note": "The path rises with no saddle."}], "agreement": {"margin": 0.03, "all methods but RPBE and ωB97M-V on a cluster": {"on_each_member's_sign": {"agree": 4, "disagree": 0}, "on_each_pair's_order": {"agree": 6, "disagree": 0}}, "all methods": {"on_each_member's_sign": {"agree": 4, "disagree": 0}, "on_each_pair's_order": {"agree": 3, "disagree": 2, "too_close_to_tell": 1}}, "HSE06-D3(BJ) against r²SCAN+rVV10": {"on_each_member's_sign": {"agree": 4, "disagree": 0}, "on_each_pair's_order": {"agree": 6, "disagree": 0}, "mean_difference": 0.0925, "mean_absolute_difference_as_percent_of_the_mean_size": 5.4, "mean_absolute_difference_in_changes_between_members_as_percent_of_their_mean_size": 15.6}, "rev-vdW-DF2 against r²SCAN+rVV10": {"on_each_member's_sign": {"agree": 4, "disagree": 0}, "on_each_pair's_order": {"agree": 6, "disagree": 0}, "mean_difference": -0.3, "mean_absolute_difference_as_percent_of_the_mean_size": 17.4, "mean_absolute_difference_in_changes_between_members_as_percent_of_their_mean_size": 13.9}, "RPBE against r²SCAN+rVV10": {"on_each_member's_sign": {"agree": 4, "disagree": 0}, "on_each_pair's_order": {"agree": 5, "disagree": 0, "too_close_to_tell": 1}, "mean_difference": -0.235, "mean_absolute_difference_as_percent_of_the_mean_size": 13.6, "mean_absolute_difference_in_changes_between_members_as_percent_of_their_mean_size": 20.1}, "ωB97M-V on a cluster against r²SCAN+rVV10": {"on_each_member's_sign": {"agree": 4, "disagree": 0}, "on_each_pair's_order": {"agree": 3, "disagree": 2, "too_close_to_tell": 1}, "mean_difference": 0.34, "mean_absolute_difference_as_percent_of_the_mean_size": 19.7, "mean_absolute_difference_in_changes_between_members_as_percent_of_their_mean_size": 57.6}}}, {"quantity": "the largest rise on the whole way from the reactants to the products, any desorption included, in eV", "methods_and_checks": [{"for": ["Br* + H* → HBr(g), at neighbouring atoms of two dimers in one row (Ge–Br and Sn–H)", "CH₃* + H* → CH₄(g), at neighbouring atoms of two dimers in one row (Ge–CH₃ and Sn–H)", "F* + H* → HF(g), at neighbouring atoms of two dimers in one row (Ge–F and Sn–H)", "H* + Br* → HBr(g), at neighbouring atoms of two dimers in one row (Ge–H and Sn–Br)", "H* + Cl* → HCl(g), at neighbouring atoms of two dimers in one row (Ge–H and Sn–Cl)", "H* + H* → H₂(g), at neighbouring atoms of two dimers in one row (Ge–H and Sn–H)", "I* + H* → HI(g), at neighbouring atoms of two dimers in one row (Ge–I and Sn–H)"], "about": "Plane-wave PAW DFT on slabs in the DFT code, with no zero-point terms. A learned potential proposed the structures, r²SCAN+rVV10 converged them, and any other method is a single point on those. This sort of step missed our check against measurements. Against 6 measured barriers to the desorption of H₂ from Si, Ge and diamond, and of HCl and HBr from Ge, with zero-point terms added and the lowest of our mechanisms for each, r²SCAN+rVV10 was off by 0.33 eV on average (15% of their mean size), and too high in 4. On the same structures the error was 0.34 eV (15%) in HSE06-D3(BJ), 0.43 eV (19%) in rev-vdW-DF2, 0.49 eV (21%) in RPBE. Of 8 differences over 0.3 eV between those cases, r²SCAN+rVV10 had the right sign in 8, and was off by 0.63 eV (39%) on average. Most of the references rest on desorption peaks with an assumed prefactor, and are uncertain by about 15%. The largest misses, on diamond, are each for one mechanism. RPBE has no dispersion term, so can put a state that dispersion binds, as it does a large adsorbed molecule, far too high. The methods' agreement is therefore also counted without it. A value “on a cluster” is a hybrid's on the slab, corrected to the named method on a cluster that is cut from it, and so isn't independent of that hybrid's."}, {"for": ["Cl* + H* → HCl(g), at neighbouring atoms of two dimers in one row (Ge–Cl and Sn–H)"], "about": "Plane-wave PAW DFT on slabs in the DFT code, with no zero-point terms. A learned potential proposed the structures, r²SCAN+rVV10 converged them, and any other method is a single point on those. This sort of step missed our check against measurements. Against 6 measured barriers to the desorption of H₂ from Si, Ge and diamond, and of HCl and HBr from Ge, with zero-point terms added and the lowest of our mechanisms for each, r²SCAN+rVV10 was off by 0.33 eV on average (15% of their mean size), and too high in 4. On the same structures the error was 0.34 eV (15%) in HSE06-D3(BJ), 0.43 eV (19%) in rev-vdW-DF2, 0.49 eV (21%) in RPBE. Of 8 differences over 0.3 eV between those cases, r²SCAN+rVV10 had the right sign in 8, and was off by 0.63 eV (39%) on average. Most of the references rest on desorption peaks with an assumed prefactor, and are uncertain by about 15%. The largest misses, on diamond, are each for one mechanism. RPBE has no dispersion term, so can put a state that dispersion binds, as it does a large adsorbed molecule, far too high. The methods' agreement is therefore also counted without it."}], "members": [{"member": "Br* + H* → HBr(g), at neighbouring atoms of two dimers in one row (Ge–Br and Sn–H)", "note": "Its own record lists a doubt.", "r²SCAN+rVV10": 2.12, "HSE06-D3(BJ)": 2.18, "rev-vdW-DF2": 1.7, "RPBE": 1.4, "ωB97M-V on a cluster": 2.26}, {"member": "CH₃* + H* → CH₄(g), at neighbouring atoms of two dimers in one row (Ge–CH₃ and Sn–H)", "r²SCAN+rVV10": 2.23, "HSE06-D3(BJ)": 2.36, "rev-vdW-DF2": 1.94, "RPBE": 2.01, "ωB97M-V on a cluster": 2.68}, {"member": "Cl* + H* → HCl(g), at neighbouring atoms of two dimers in one row (Ge–Cl and Sn–H)", "note": "No path was found."}, {"member": "F* + H* → HF(g), at neighbouring atoms of two dimers in one row (Ge–F and Sn–H)", "r²SCAN+rVV10": 1.62, "HSE06-D3(BJ)": 1.68, "rev-vdW-DF2": 1.3, "RPBE": 1.4, "ωB97M-V on a cluster": 1.84}, {"member": "H* + Br* → HBr(g), at neighbouring atoms of two dimers in one row (Ge–H and Sn–Br)", "note": "No saddle was found.", "r²SCAN+rVV10": 2.36, "HSE06-D3(BJ)": 2.39, "rev-vdW-DF2": 1.9, "RPBE": 1.94, "ωB97M-V on a cluster": 2.47}, {"member": "H* + Cl* → HCl(g), at neighbouring atoms of two dimers in one row (Ge–H and Sn–Cl)", "note": "No saddle was found.", "r²SCAN+rVV10": 2.15, "HSE06-D3(BJ)": 2.13, "rev-vdW-DF2": 1.69, "RPBE": 1.45, "ωB97M-V on a cluster": 2.25}, {"member": "H* + H* → H₂(g), at neighbouring atoms of two dimers in one row (Ge–H and Sn–H)", "r²SCAN+rVV10": 1.33, "HSE06-D3(BJ)": 1.47, "rev-vdW-DF2": 1.08, "RPBE": 1.15, "ωB97M-V on a cluster": 1.9}, {"member": "I* + H* → HI(g), at neighbouring atoms of two dimers in one row (Ge–I and Sn–H)", "note": "No saddle was found.", "r²SCAN+rVV10": 2.26, "HSE06-D3(BJ)": 2.37, "rev-vdW-DF2": 1.82, "RPBE": 1.47, "ωB97M-V on a cluster": 2.42}], "agreement": {"margin": 0.03, "all methods but RPBE and ωB97M-V on a cluster": {"on_each_member's_sign": {"agree": 7, "disagree": 0}, "on_each_pair's_order": {"agree": 17, "disagree": 1, "too_close_to_tell": 3}}, "all methods": {"on_each_member's_sign": {"agree": 7, "disagree": 0}, "on_each_pair's_order": {"agree": 14, "disagree": 3, "too_close_to_tell": 4}}, "HSE06-D3(BJ) against r²SCAN+rVV10": {"on_each_member's_sign": {"agree": 7, "disagree": 0}, "on_each_pair's_order": {"agree": 17, "disagree": 0, "too_close_to_tell": 4}, "mean_difference": 0.0729, "mean_absolute_difference_as_percent_of_the_mean_size": 3.9, "mean_absolute_difference_in_changes_between_members_as_percent_of_their_mean_size": 16.3}, "rev-vdW-DF2 against r²SCAN+rVV10": {"on_each_member's_sign": {"agree": 7, "disagree": 0}, "on_each_pair's_order": {"agree": 18, "disagree": 1, "too_close_to_tell": 2}, "mean_difference": -0.377, "mean_absolute_difference_as_percent_of_the_mean_size": 18.8, "mean_absolute_difference_in_changes_between_members_as_percent_of_their_mean_size": 24.3}, "RPBE against r²SCAN+rVV10": {"on_each_member's_sign": {"agree": 7, "disagree": 0}, "on_each_pair's_order": {"agree": 16, "disagree": 1, "too_close_to_tell": 4}, "mean_difference": -0.464, "mean_absolute_difference_as_percent_of_the_mean_size": 23.1, "mean_absolute_difference_in_changes_between_members_as_percent_of_their_mean_size": 73.9}, "ωB97M-V on a cluster against r²SCAN+rVV10": {"on_each_member's_sign": {"agree": 7, "disagree": 0}, "on_each_pair's_order": {"agree": 17, "disagree": 2, "too_close_to_tell": 2}, "mean_difference": 0.25, "mean_absolute_difference_as_percent_of_the_mean_size": 12.4, "mean_absolute_difference_in_changes_between_members_as_percent_of_their_mean_size": 48.4}}}, {"quantity": "the reaction energy, in eV", "methods_and_checks": [{"for": ["Br* + H* → HBr(g), at neighbouring atoms of two dimers in one row (Ge–Br and Sn–H)", "CH₃* + H* → CH₄(g), at neighbouring atoms of two dimers in one row (Ge–CH₃ and Sn–H)", "F* + H* → HF(g), at neighbouring atoms of two dimers in one row (Ge–F and Sn–H)", "H* + Br* → HBr(g), at neighbouring atoms of two dimers in one row (Ge–H and Sn–Br)", "H* + Cl* → HCl(g), at neighbouring atoms of two dimers in one row (Ge–H and Sn–Cl)", "H* + H* → H₂(g), at neighbouring atoms of two dimers in one row (Ge–H and Sn–H)", "I* + H* → HI(g), at neighbouring atoms of two dimers in one row (Ge–I and Sn–H)"], "about": "Plane-wave PAW DFT on slabs in the DFT code, with no zero-point terms. A learned potential proposed the structures, r²SCAN+rVV10 converged them, and any other method is a single point on those. This sort of step missed our check against measurements. Against 6 measured barriers to the desorption of H₂ from Si, Ge and diamond, and of HCl and HBr from Ge, with zero-point terms added and the lowest of our mechanisms for each, r²SCAN+rVV10 was off by 0.33 eV on average (15% of their mean size), and too high in 4. On the same structures the error was 0.34 eV (15%) in HSE06-D3(BJ), 0.43 eV (19%) in rev-vdW-DF2, 0.49 eV (21%) in RPBE. Of 8 differences over 0.3 eV between those cases, r²SCAN+rVV10 had the right sign in 8, and was off by 0.63 eV (39%) on average. Most of the references rest on desorption peaks with an assumed prefactor, and are uncertain by about 15%. The largest misses, on diamond, are each for one mechanism. RPBE has no dispersion term, so can put a state that dispersion binds, as it does a large adsorbed molecule, far too high. The methods' agreement is therefore also counted without it. A value “on a cluster” is a hybrid's on the slab, corrected to the named method on a cluster that is cut from it, and so isn't independent of that hybrid's."}, {"for": ["Cl* + H* → HCl(g), at neighbouring atoms of two dimers in one row (Ge–Cl and Sn–H)"], "about": "Plane-wave PAW DFT on slabs in the DFT code, with no zero-point terms. A learned potential proposed the structures, r²SCAN+rVV10 converged them, and any other method is a single point on those. This sort of step missed our check against measurements. Against 6 measured barriers to the desorption of H₂ from Si, Ge and diamond, and of HCl and HBr from Ge, with zero-point terms added and the lowest of our mechanisms for each, r²SCAN+rVV10 was off by 0.33 eV on average (15% of their mean size), and too high in 4. On the same structures the error was 0.34 eV (15%) in HSE06-D3(BJ), 0.43 eV (19%) in rev-vdW-DF2, 0.49 eV (21%) in RPBE. Of 8 differences over 0.3 eV between those cases, r²SCAN+rVV10 had the right sign in 8, and was off by 0.63 eV (39%) on average. Most of the references rest on desorption peaks with an assumed prefactor, and are uncertain by about 15%. The largest misses, on diamond, are each for one mechanism. RPBE has no dispersion term, so can put a state that dispersion binds, as it does a large adsorbed molecule, far too high. The methods' agreement is therefore also counted without it."}], "members": [{"member": "Br* + H* → HBr(g), at neighbouring atoms of two dimers in one row (Ge–Br and Sn–H)", "note": "Its own record lists a doubt.", "r²SCAN+rVV10": 2.12, "HSE06-D3(BJ)": 2.18, "rev-vdW-DF2": 1.7, "RPBE": 1.39, "ωB97M-V on a cluster": 2.26}, {"member": "CH₃* + H* → CH₄(g), at neighbouring atoms of two dimers in one row (Ge–CH₃ and Sn–H)", "r²SCAN+rVV10": 0.87, "HSE06-D3(BJ)": 0.91, "rev-vdW-DF2": 0.47, "RPBE": 0.17, "ωB97M-V on a cluster": 1.04}, {"member": "Cl* + H* → HCl(g), at neighbouring atoms of two dimers in one row (Ge–Cl and Sn–H)", "r²SCAN+rVV10": 1.94, "HSE06-D3(BJ)": 1.95, "rev-vdW-DF2": 1.52, "RPBE": 1.24}, {"member": "F* + H* → HF(g), at neighbouring atoms of two dimers in one row (Ge–F and Sn–H)", "r²SCAN+rVV10": 1.62, "HSE06-D3(BJ)": 1.48, "rev-vdW-DF2": 1.18, "RPBE": 1.0, "ωB97M-V on a cluster": 1.7}, {"member": "H* + Br* → HBr(g), at neighbouring atoms of two dimers in one row (Ge–H and Sn–Br)", "r²SCAN+rVV10": 2.36, "HSE06-D3(BJ)": 2.39, "rev-vdW-DF2": 1.9, "RPBE": 1.64, "ωB97M-V on a cluster": 2.47}, {"member": "H* + Cl* → HCl(g), at neighbouring atoms of two dimers in one row (Ge–H and Sn–Cl)", "r²SCAN+rVV10": 2.15, "HSE06-D3(BJ)": 2.13, "rev-vdW-DF2": 1.69, "RPBE": 1.45, "ωB97M-V on a cluster": 2.25}, {"member": "H* + H* → H₂(g), at neighbouring atoms of two dimers in one row (Ge–H and Sn–H)", "r²SCAN+rVV10": 1.22, "HSE06-D3(BJ)": 1.25, "rev-vdW-DF2": 0.77, "RPBE": 0.66, "ωB97M-V on a cluster": 1.39}, {"member": "I* + H* → HI(g), at neighbouring atoms of two dimers in one row (Ge–I and Sn–H)", "r²SCAN+rVV10": 2.26, "HSE06-D3(BJ)": 2.37, "rev-vdW-DF2": 1.82, "RPBE": 1.47, "ωB97M-V on a cluster": 2.42}], "agreement": {"margin": 0.03, "all methods but RPBE and ωB97M-V on a cluster": {"on_each_member's_sign": {"agree": 8, "disagree": 0}, "on_each_pair's_order": {"agree": 26, "disagree": 0, "too_close_to_tell": 2}}, "all methods": {"on_each_member's_sign": {"agree": 8, "disagree": 0}, "on_each_pair's_order": {"agree": 25, "disagree": 1, "too_close_to_tell": 2}}, "HSE06-D3(BJ) against r²SCAN+rVV10": {"on_each_member's_sign": {"agree": 8, "disagree": 0}, "on_each_pair's_order": {"agree": 26, "disagree": 0, "too_close_to_tell": 2}, "mean_difference": 0.015, "mean_absolute_difference_as_percent_of_the_mean_size": 3.0, "mean_absolute_difference_in_changes_between_members_as_percent_of_their_mean_size": 12.9}, "rev-vdW-DF2 against r²SCAN+rVV10": {"on_each_member's_sign": {"agree": 8, "disagree": 0}, "on_each_pair's_order": {"agree": 27, "disagree": 0, "too_close_to_tell": 1}, "mean_difference": -0.436, "mean_absolute_difference_as_percent_of_the_mean_size": 24.0, "mean_absolute_difference_in_changes_between_members_as_percent_of_their_mean_size": 4.1}, "RPBE against r²SCAN+rVV10": {"on_each_member's_sign": {"agree": 8, "disagree": 0}, "on_each_pair's_order": {"agree": 26, "disagree": 0, "too_close_to_tell": 2}, "mean_difference": -0.69, "mean_absolute_difference_as_percent_of_the_mean_size": 38.0, "mean_absolute_difference_in_changes_between_members_as_percent_of_their_mean_size": 12.8}, "ωB97M-V on a cluster against r²SCAN+rVV10": {"on_each_member's_sign": {"agree": 7, "disagree": 0}, "on_each_pair's_order": {"agree": 20, "disagree": 0, "too_close_to_tell": 1}, "mean_difference": 0.133, "mean_absolute_difference_as_percent_of_the_mean_size": 7.4, "mean_absolute_difference_in_changes_between_members_as_percent_of_their_mean_size": 6.5}}}]}